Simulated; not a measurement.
{"formula": "Ni5Zn4", "space_group": "I4/mmm", "property": "optical response and colour of a metal", "method": {"name": "r²SCAN", "program": "dft", "known_error": "In our tests on 21 metals, its reflectance near 633 nm missed the measured one by 4 percentage points in the median, but by 19 to 28 in copper, TiN and AuAl₂, and in an earlier test by 38 in VN."}, "notes": ["The spectrum is that of independent particles, without local fields or spin–orbit coupling. The free electrons' damping isn't calculated, but taken as 0.1 eV. The transitions between bands are smeared by 0.1 eV, and their lifetimes, which would smooth peaks and dips, are left out.", "A reflectance is a flat surface's at normal incidence, and the colour is that of its mirror reflection in daylight. They and ε are means over polarisations. The film is free-standing and has that mean ε, and the sunlight is AM1.5G. The sphere is far smaller than the wavelength, and a value for a range is a mean over photon energy.", "These are the figures of the magnetic order that is given, and can change much with that order. The plasma energy and colour can be far off if the moments are false.", "The lowest plasmon is taken as the first energy at which ε₁ rises through zero with an ε₂ under 2, or under 5 if that zero is sharp. The strongest peak of energy loss can lie far higher. Over 8 eV ε₁ often grazes zero, so the plasmon can be many eV wide, and another zero could have counted. Its energy hasn't been tested against measurement."], "caution": "The crystal's structure or ground state is in some doubt; see the notes after the results.", "structure": {"cell": {"a": 7.553, "c": 3.662}, "sites": [["Ni", "2a", 0, 0, 0], ["Ni", "8h", 0.3352, 0.3352, 0], ["Zn", "8i", 0.3173, 0, 0]], "relaxed_in": "r²SCAN", "starting_structure": "a calculated one from the Alexandria database"}, "values": {"unscreened_plasma_energy_of_free_electrons_eV": 3.93, "least_unscreened_plasma_energy_over_polarisations_eV": 3.67, "polarisation_of_plasmon_and_onset": "along c", "lowest_plasmon_eV": 12.01, "interband_onset_eV": null, "reflectance_percent": {"450 nm": 52, "550 nm": 59, "633 nm": 67, "650 nm": 68}, "permittivity_at_633_nm": {"ε1": -11, "ε2": 17}, "interband_ε2": {"0.5 eV": 102, "0.75 eV": 77, "1 eV": 60, "1.25 eV": 47, "1.5 eV": 33, "2 eV": 16, "3 eV": 10, "5 eV": 7.6}, "plasmonic_quality_−ε1/ε2_at_633_nm": 0.67, "colour_CIELAB": {"L*": 82, "a*": 2, "b*": 8, "C*": 8}, "sunlight_absorbed_by_an_opaque_piece_percent": 34, "daylight_through_a_10_nm_film_percent": 28, "width_of_hyperbolic_range_eV": 0.0, "absorption_of_a_small_sphere_in_water_um2_per_um3": {"400 to 700 nm": 20, "700 to 1350 nm": 3.3}, "mean_interband_ε2_from_800_to_2500_nm": 62}, "ground_state": {"method": "r²SCAN", "program": "dft", "energy_above_hull_meV_per_atom": 72, "magnetic_order": "ferromagnetic", "kind_of_order_is_decided_in_this_method": false}, "notes_on_the_results": {"notes": ["The free electrons' plasma energy is 3.93 eV (3.7 across c and 4.4 along c). The plasmon is given for light polarised along c, where the crystal conducts best. That polarisation's ε₁ first rises through zero at 0.68 eV, but with an ε₂ of 62 that is too damped to count as a plasmon. The lowest zero that is sharp, or has little loss, is the plasmon at 12.01 eV.", "Up to 8 eV, the mean ε₂ of the transitions between bands has local peaks of 103 at 0.5 eV and 12 at 4.4 eV. For light polarised along c, the ε₂ of the transitions between bands is already over 1 at 0.3 eV, the lowest energy that is looked at, so no onset is given. A clear window, in which it stays under 1 just above the plasmon, is looked for only where the plasmon lies under 5 eV.", "The absorption of a small sphere of it in water has no strong, clear peak between 0.5 and 5 eV, but rises to 69 μm² per μm³ by 5 eV. The sphere's plasmon needs ε₁ near −3.5 and a small ε₂.", "From 0.68 eV to 1.03 eV, ε₁ is negative for one polarisation and positive for another, and that is the widest of several such stretches. But to count as hyperbolic it has to be larger in size than ε₂ in both, and no such range is 0.05 eV wide. Within that stretch it comes nearest at 0.92 eV, where ε is −21 + 66i across c and 5.3 + 61i along c.", "The remaining notes are on the crystal's structure and ground state.", "The magnetic order is undecided, since the lowest states are too close to rank with confidence. DFT often gives a metal weak moments that the real one lacks, so this one's may not be real."]}, "run_times": {"this_property": ["r²SCAN single point with independent-particle optics (9 atoms, 1,029 k-points, 130 bands, k·p interpolation between the k-points, spin-polarised): 76 s on 16 vCPUs (AMD EPYC)."]}}